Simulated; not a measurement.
{"formula": "ZnO", "space_group": "P6_3mc", "property": "Seebeck coefficient against doping and temperature", "of": {"carriers": "holes"}, "method": {"name": "Boltzmann equation at a constant relaxation time, on r²SCAN's bands with spin–orbit coupling", "program": "The DFT code and BoltzTraP2 26.3.1", "known_error": "In our only tests with gaps over 1 eV in r²SCAN, on three oxides and TiCoSb, whose gaps reach 2.2 eV, it fell short of all 14 measured coefficients, typically by a third."}, "notes": ["BoltzTraP2 interpolated the bands from 105 k-points that symmetry leaves distinct, and misses further points near the edges by about 1 meV.", "Each mass is that of one parabolic band with as many holes and the same conductivity or Seebeck coefficient.", "The values without an axis are for grains of all orientations side by side.", "While one sign of carrier conducts, the coefficient depends on how the relaxation time changes with energy, and not on its length. The second set of values has scattering in proportion to the density of states, which in doped crystals missed measurements by more, nearly always falling short, and sometimes had the wrong sign.", "Doping only moves the Fermi level in the static crystal's bands, which is crude at 10²¹ per cm³. Phonon drag and polarons are left out, and whether the crystal can be so doped or so heated isn't calculated.", "The remaining notes are on the crystal's structure and ground state.", "The gap of an oxide of Zn, Cd, In or tetravalent Sn in r²SCAN is often half the real one."], "caution": "Some of these results are doubtful; see the notes after them.", "values": {"net_doping_per_cm3": [1e+18, 1e+19, 1e+20, 1e+21], "seebeck_coefficient_microvolt_per_K": {"300 K": [626, 430, 243, 98], "600 K": [739, 541, 346, 169], "900 K": [780, 602, 405, 217]}, "seebeck_coefficient_with_scattering_by_density_of_states_microvolt_per_K": {"300 K": [519, 325, 162, 55], "600 K": [654, 457, 266, 113], "900 K": [44, 516, 332, 158]}, "seebeck_coefficient_by_axis_microvolt_per_K": {"a": {"300 K": [621, 425, 239, 95], "600 K": [734, 536, 341, 166], "900 K": [778, 598, 402, 215]}, "c": {"300 K": [642, 444, 255, 106], "600 K": [752, 554, 358, 178], "900 K": [785, 611, 414, 223]}}, "conductivity_over_relaxation_time_1e18_per_ohm_m_s": {"300 K": [0.014, 0.14, 1.4, 13], "600 K": [0.013, 0.13, 1.3, 13], "900 K": [0.013, 0.13, 1.3, 13]}, "conductivity_over_relaxation_time_by_axis_1e18_per_ohm_m_s": {"a": {"300 K": [0.016, 0.16, 1.5, 14], "600 K": [0.015, 0.14, 1.4, 14], "900 K": [0.014, 0.14, 1.4, 14]}, "c": {"300 K": [0.01, 0.1, 1.0, 11], "600 K": [0.011, 0.11, 1.1, 11], "900 K": [0.011, 0.11, 1.1, 11]}}, "undoped_seebeck_coefficient_microvolt_per_K": {"900 K": -544}, "undoped_seebeck_coefficient_with_scattering_by_density_of_states_microvolt_per_K": {"900 K": -659}, "undoped_seebeck_coefficient_by_axis_microvolt_per_K": {"a": {"900 K": -532}, "c": {"900 K": -569}}, "undoped_conductivity_over_relaxation_time_1e18_per_ohm_m_s": {"900 K": 0.0046}, "undoped_conductivity_over_relaxation_time_by_axis_1e18_per_ohm_m_s": {"a": {"900 K": 0.0046}, "c": {"900 K": 0.0046}}, "undoped_carriers_of_each_sign_per_cm3": {"900 K": 3.5e+16}, "fermi_level_below_the_valence_band_top_eV": {"300 K": [-0.11, -0.05, 0.02, 0.13], "600 K": [-0.29, -0.17, -0.05, 0.1], "900 K": [-0.5, -0.32, -0.14, 0.06]}, "conductivity_mass_in_electron_masses": {"300 K": [2.0, 2.0, 2.1, 2.2], "600 K": [2.1, 2.1, 2.1, 2.2], "900 K": [2.2, 2.2, 2.2, 2.2]}, "seebeck_mass_in_electron_masses": {"300 K": [2.8, 2.8, 3.0, 3.5], "600 K": [3.4, 3.4, 3.4, 3.6], "900 K": [3.6, 3.6, 3.6, 3.7]}, "highest_power_factor_over_relaxation_time_1e10_W_per_m_K2_s": {"300 K": 13, "600 K": 37, "900 K": 60}, "doping_at_that_power_factor_per_cm3": {"300 K": 1e+21, "600 K": 1e+21, "900 K": 1e+21}, "seebeck_coefficient_at_that_power_factor_microvolt_per_K": {"300 K": 98, "600 K": 169, "900 K": 217}, "with_a_coefficient_of_at_least_100_microvolt_per_K": {"highest_power_factor_over_relaxation_time_1e10_W_per_m_K2_s": {"300 K": 12}, "doping_at_that_power_factor_per_cm3": {"300 K": 9e+20}, "seebeck_coefficient_at_that_power_factor_microvolt_per_K": {"300 K": 101}}, "gap_of_these_bands_eV": 1.22}, "structure": {"cell": {"a": 3.236, "c": 5.21}, "sites": [["Zn", "2b", "1/3", "2/3", 0], ["O", "2b", "1/3", "2/3", 0.3798]], "relaxed_in": "r²SCAN", "starting_structure": "a measured one from the Crystallography Open Database"}, "ground_state": {"method": "r²SCAN", "program": "dft", "energy_above_hull_meV_per_atom": 0, "magnetic_order": "none"}, "notes_on_the_results": {"notes": ["The undoped crystal's own electrons and holes change the coefficient by 10 μV/K or more up to 10¹⁸ per cm³ at 900 K, and the second set's often at heavier doping and lower temperature too. Those values hang on the gap, and on giving electrons and holes the same relaxation time. r²SCAN usually makes a gap too narrow. HSE06 gives these bands a gap of 2.52 eV.", "The bands have a gap of 1.22 eV, against a gap of 1.24 eV without spin–orbit coupling.", "Within 0.3 eV of their top, the valence bands have maxima at Γ (one valley) and at Γ (one valley, 0.04 eV lower).", "The undoped values hang on the gap, and the coefficient above all on the assumption that electrons and holes have the same relaxation time. At 900 K they hold only for a perfect crystal, since a real one's defects can outnumber so few carriers. At 300 and 600 K the gap is too wide for the sums to give them.", "The highest power factor is sought among the dopings of 10¹⁷ to 10²¹ per cm³ that give the coefficient the carriers' own sign, and leave the Fermi level within 0.5 eV of the gap. At 300, 600 and 900 K it is still rising at one of those limits. At 300 K its coefficient is under 100 μV/K in size, so the carriers' own conduction of heat would leave a poor thermoelectric."]}, "run_times": {"this_property": ["r²SCAN+SOC single point with band energies, 3 runs (4 atoms, 245 k-points): from 8 s (bands at 13 k-points) to 15 s (bands at 40 k-points) on 4 vCPUs, summing to 38 s.", "BoltzTraP2, band interpolation and Boltzmann transport (4 atoms, 12 bands, 105 irreducible k-points): 11 s on 4 vCPUs (AMD EPYC).", "BoltzTraP2, band interpolation and search for valleys (4 atoms, 12 bands, 105 irreducible k-points): 5 s on 4 vCPUs (AMD EPYC).", "Together these used 3.6 vCPU-minutes."]}}